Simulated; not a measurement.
{"formula": "MgBe2Te3", "space_group": "Cc", "property": "point defect", "of": {"defect": "Mg on Be's site", "site": ["Be", "4a", 0.497, 0.2427, 0.9929]}, "method": {"name": "r²SCAN+rVV10 supercell at one k-point, searched from several starting structures in PBEsol, corrected for its size, and set against HSE06's band edges", "program": "VASP 6.6.1, with our DFT code for the band edges and the permittivity, and pydefect 0.10.1 for the correction"}, "notes": ["Charges from +2 to −2 were calculated, in a supercell of 48 atoms whose images lie 11.0 Å apart. There, at one mean-value k-point, away from Γ, VASP relaxed 17 defect structures with PBEsol, and then, with r²SCAN+rVV10, the best at each charge that the defect held. A relaxation stops, often at its first step in the second functional, once it is predicted to gain under 4 meV more in the first or 8 meV in the second, and that gain is counted. One that runs out of steps may have up to 50 meV left. The size correction (after Kumagai and Oba) uses a static permittivity of 8.2 to 8.3 by axis. Of two sites it is on the one that is lowest at a charge of 0, by 0.13 eV in PBEsol. Its other charges were started only there, and on another site its levels may differ.", "An electron that might trap itself beside it wasn't sought. Only the nearest neighbours are listed, so longer bonds may be left out. HSE06 often makes so wide a gap too narrow, by a few tenths of an eV or, in the widest, by over 2 eV, so levels may lie further from one edge or both than is given, and one just inside the true gap may be missed. The edges' error also passes into the formation energies of charged states, and of those with a shallow or localised carrier.", "The remaining notes are on the crystal's structure and ground state.", "The gap in r²SCAN+rVV10 is typically 20 to 30% too narrow, by our tests.", "With spin–orbit coupling a gap in r²SCAN+rVV10 is usually too narrow, so it needn't be nearer the real one than the gap without."], "caution": "Some of these results are doubtful; see the notes after them.", "structure": {"cell": {"a": 7.219, "b": 12.614, "c": 7.152, "beta": 108.58}, "sites": [["Mg", "4a", 0, 0.0862, 0], ["Be", "4a", 0.0011, 0.4165, 0.9937], ["Be", "4a", 0.497, 0.2427, 0.9929], ["Te", "4a", 0.3554, 0.3986, 0.0976], ["Te", "4a", 0.3602, 0.233, 0.6262], ["Te", "4a", 0.4034, 0.08, 0.1295]], "relaxed_in": "r²SCAN+rVV10", "starting_structure": "a calculated one from the Alexandria database"}, "values": {"host_band_gap_eV": 2.76, "stable_charges": [0], "transition_levels": [], "formation_energy_with_fermi_level_at_valence_band_top_eV": {"0": 0.17}, "formation_energy_with_fermi_level_in_mid_gap_eV": 0.17, "growth_for_these_energies": {"favours_the_defect": "most", "chemical_potentials_from_elements_at_0_K_eV": {"Mg": -1.14, "Be": 0.0}, "in_equilibrium_with": ["the phases into which the crystal would decompose, in its place", "solid BeTe from the Materials Project", "solid MgTe from the Materials Project"]}}, "ground_state": {"method": "r²SCAN+rVV10", "program": "our DFT code", "energy_above_hull_meV_per_atom": 45, "magnetic_order": "none"}, "notes_on_the_results": {"notes": ["Aligned by the mean electrostatic potential, HSE06's valence-band top lies 0.28 eV below r²SCAN+rVV10's, and its conduction-band bottom 0.11 eV above r²SCAN+rVV10's, whose gap is 2.37 eV with the supercell's settings. These values leave out spin–orbit coupling, which narrows the ground state's gap by 0.26 eV. Unless it is said below, a deep level stays put while those edges move, so its depth changes by that edge's shift.", "The defect is neutral at every Fermi level, with no level in the gap.", "At a charge of 0, it has 4 Te at 2.68 to 2.72 Å, where Be had 4 Te at 2.44 to 2.51 Å.", "These energies put the crystal 45 meV per atom above its competing phases of other formulas, so it is taken as level with them, which narrows the chemical potentials' range or fixes them.", "With the Fermi level at the valence-band top, the formation energy is 6.96 eV at a charge of −2. By these runs that charge is never stable, and in a larger cell the defect may not keep it."], "on_the_method": {"known_error": "This sort of defect wasn't checked systematically, but donors' levels deeper than 0.1 eV were 0.4 eV from measured ones on average, and anion vacancies' 0.6 eV; formation energies were 0.5 eV off for Schottky and Frenkel pairs, nearly all in halides, and a like calculation of neutral oxygen vacancies was 0.8 eV off."}}, "run_times": {"this_property": ["Our DFT code, r²SCAN single point, 2 runs (12 atoms): 15 s (36 k-points) and 30 s (135 k-points) on 4 vCPUs (AMD EPYC).", "Our DFT code, r²SCAN single point with band energies (12 atoms, 36 k-points, bands at 79 k-points): 15 s on 16 vCPUs (AMD EPYC).", "Our DFT code, r²SCAN single point with band energies, 2 runs (12 atoms, 36 k-points): 17 s (bands at 8 k-points) and 21 s (bands at 20 k-points) on 4 vCPUs (AMD EPYC).", "Our DFT code, HSE06 single point with band energies (12 atoms, 36 k-points, bands at 1 k-point): 4.2 min on 16 vCPUs (Intel Xeon).", "Our DFT code, r²SCAN single point with band energies (12 atoms, 4×4×4 k-mesh, bands at 4 k-points): 16 s on 4 vCPUs (Intel Xeon 6975P-C).", "Our DFT code, r²SCAN DFPT Γ-point phonons, permittivity and Born charges with their ground state (12 atoms, 60 k-points, further k-points of its own for the field's response): 6.7 min on 4 vCPUs (Intel Xeon Platinum 8488C).", "pydefect, finite-size charge corrections, 14 runs: 2 to 3 s each on 4 vCPUs (AMD EPYC), summing to 29 s.", "Its runs, timed or not, include those on the perfect crystal, and any on an element, but not those behind its hull of competing phases."]}}